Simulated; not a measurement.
{"material": "amorphous SiO₂/largely crystalline HfO₂ with an oxide layer of 50% V and 50% Y, at 3.6×10¹⁴ cations/cm²", "family": "thinner and thicker dipole layers between amorphous silica and largely crystalline hafnia", "design": {"dopant": "V", "codopant": "Y", "share": 50, "cations": 4}, "added_cations_1e14_per_cm2": {"V": 1.81, "Y": 1.81}, "method": "Learned potentials made this structure. NEP89 quenched the two films, and PET-MAD relaxed them, and then, with every mass set to 25 u, melted the middle of the stack at 5000 K, held it at 3200 K for 4.5 ps, cooled it to 1400 K in 9 ps and then to 100 K, and relaxed it. r²SCAN at 500 eV (PAW, Γ point, dipole correction) then relaxed it for up to 12 steps, towards 0.12 eV/Å. Atoms tagged 0 stayed where the potentials put them, and those tagged 2 moved as one body. The undoped stacks' and crystalline oxides' values were calculated beforehand in the DFT code, with the same PAW files. A threshold shift is the vacuum step of a blank, which is the same stack with a layer of HfO₂, less this stack's. The blank's layer has as many cations as this one. What HSE06 adds to the blank is taken from a blank with eight. No cell was tested for whether bonds still join the silica to the hafnia.", "check_against_measurements": "At this dose the method failed its check. With La, Al and Y, mean shifts from the blank were 0.165 V off, where predicting no shift gives 0.166, though the three came out in the measured order. From the stack with no layer, which wasn't the check's zero, they were 0.05 V off. The measured values were interpolated or scaled from other doses, and the other elements and quantities are unchecked at this one. No measured shift was compared for V. Measured with Y alone, in other stacks: −0.14 V for 0.1 nm of its oxide, and −0.22 V for 0.7 nm (Zheng et al., IEEE Transactions on Electron Devices, 2022).", "limits": "There is no silicon channel, gate metal or fixed charge, and the layer was put at the interface by hand. The potentials have no explicit long-range electrostatics. PET-MAD's energies favour large dipoles more than r²SCAN's do, so it probably exaggerates differences between layers. The slab's free faces can set its gap. The melt's height is fixed by an assumed volume for each oxide, which the added thickness mostly repeats.", "note": "This is one small glass. Its step scatters from glass to glass by 0.6 to 1.2 V, depending on the layer, so only the mean of many is a prediction. A state's shares are as the DFT code divides it among the atoms, and another division would give other shares.", "zero_of_the_shifts": "The blank only adds HfO₂ to HfO₂, which should shift nothing, yet its vacuum step lies 0.21 ± 0.05 V from that of the stack with no layer, for an unknown cause. So the zero of these shifts is unsure by about that much, and those from the blank were mostly more negative than the measured ones. This layer's mean shift is negative from the blank and positive from the stack with no layer, so the calculation doesn't show which way it moves a threshold.", "threshold_shift_of_all_cells_V": {"mean": -0.202, "standard_error": 0.075, "cells": 128, "mean_from_the_stack_with_no_layer": 0.011}, "r2SCAN": {"vacuum_step_hafnia_less_silica_eV": -1.832, "slab_gap_eV": 3.204, "highest_filled_state_shares": {"O": 0.95, "Si": 0.0, "Hf": 0.04, "Y": 0.0, "V": 0.0}, "lowest_empty_state_shares": {"O": 0.26, "Si": 0.02, "Hf": 0.0, "Y": 0.0, "V": 0.71}, "threshold_shift_V": 0.489, "largest_force_left_eV_per_angstrom": 0.12, "dopants": {"V": {"effective_coordination_number": 3.81, "oxygen_bond_angstrom": 1.719, "share_of_its_oxygens_on_Si": 0.25, "share_of_its_oxygens_on_Hf": 0.38}, "Y": {"effective_coordination_number": 5.45, "oxygen_bond_angstrom": 2.26, "share_of_its_oxygens_on_Si": 0.0, "share_of_its_oxygens_on_Hf": 0.73}}, "Si_O_Si_bridges": 43, "oxygens_on_one_Si": 10, "O_O_bonds": 0}, "structure_from_the_learned_potentials": {"cell_angstrom": [10.5, 10.5, 28.0], "elements": "O O O O O Si Si O Si Si Si O Si Si O O O Si O Si Si O O Si Si Si O O O O O Si O O O O O O O O Si O O O Si O O O O O O O O Si O O O Si Si O Si Si Si O Si O Si O O O O O Hf O O O Hf O Hf O O O O O O O Hf O O O Hf Hf O O O O Hf O O O O O O Hf Hf O Hf O Hf O O Hf O O Hf Hf O O Hf O Hf O Hf O Hf O Hf O O Hf O Hf O O Hf O O O O O O O Hf Hf O Y O O V Y O O O O O V", "tags": "101011000000111100101101001100010011001110100001010111001011010010110110211222221212112212212221212111111112222111222112211211122212121221211211111111111111", "positions_angstrom": [[9.859, 9.462, 12.213], [6.463, 9.793, 5.211], [7.385, 4.701, 12.162], [7.145, 3.904, 5.592], [4.953, 5.56, 12.062], [9.485, 0.668, 9.02], [5.062, 9.721, 6.049], [4.737, 3.018, 6.135], [2.286, 0.317, 6.129], [1.471, 7.931, 7.398], [6.609, 5.971, 8.484], [3.157, 4.156, 7.865], [2.674, 3.914, 15.605], [8.761, 3.851, 11.923], [1.53, 8.123, 8.97], [9.788, 2.296, 15.06], [5.326, 6.929, 8.11], [5.747, 4.28, 6.327], [10.136, 5.788, 15.152], [3.699, 2.698, 7.325], [0.597, 9.626, 11.19], [5.513, 3.623, 10.428], [3.79, 0.089, 5.493], [6.122, 4.926, 11.183], [8.681, 3.822, 6.16], [6.807, 9.943, 8.479], [10.297, 10.0, 9.8], [3.942, 7.567, 10.379], [4.597, 8.189, 5.94], [6.177, 4.528, 7.878], [0.676, 4.201, 8.504], [4.248, 2.668, 10.09], [8.748, 3.639, 7.78], [8.982, 10.395, 5.272], [3.564, 7.827, 13.795], [6.702, 5.952, 10.068], [1.889, 9.407, 6.841], [8.011, 6.479, 7.764], [9.953, 2.073, 9.647], [7.835, 0.557, 9.1], [2.156, 4.452, 9.124], [4.516, 2.015, 8.544], [8.327, 2.373, 12.413], [9.978, 0.842, 7.488], [9.97, 1.032, 5.872], [5.452, 10.163, 7.588], [8.366, 7.775, 5.449], [2.756, 3.356, 10.144], [2.732, 6.909, 7.146], [5.556, 5.914, 15.214], [0.962, 0.732, 5.265], [1.475, 8.226, 11.342], [3.648, 10.425, 13.224], [2.327, 7.43, 10.189], [9.45, 2.54, 5.513], [2.49, 1.681, 7.002], [5.448, 8.786, 12.304], [7.912, 9.303, 5.79], [4.958, 8.811, 10.731], [6.244, 9.071, 9.76], [9.066, 6.73, 6.504], [4.531, 9.128, 13.669], [4.341, 6.862, 6.8], [4.889, 5.607, 5.895], [3.25, 0.41, 11.728], [9.337, 5.275, 5.822], [9.766, 3.568, 9.057], [4.06, 1.772, 11.428], [0.046, 7.358, 6.834], [2.138, 5.836, 9.957], [9.18, 4.275, 10.393], [7.828, 9.237, 7.424], [9.548, 9.418, 21.249], [4.102, 5.896, 19.121], [8.197, 4.226, 14.689], [0.161, 0.669, 20.969], [6.88, 7.668, 22.34], [5.728, 2.418, 22.779], [4.289, 2.416, 21.259], [2.92, 9.41, 22.721], [4.098, 9.301, 19.103], [0.476, 5.919, 22.785], [8.093, 10.471, 14.153], [5.729, 5.922, 22.779], [9.173, 3.975, 17.111], [1.402, 2.688, 18.591], [6.881, 4.169, 22.345], [2.919, 5.913, 22.733], [6.157, 4.366, 17.536], [0.162, 4.167, 20.972], [9.546, 2.419, 21.252], [5.118, 9.219, 17.135], [2.883, 0.667, 20.774], [5.409, 4.166, 20.963], [2.92, 2.409, 22.738], [3.881, 10.001, 10.546], [9.547, 5.919, 21.248], [4.284, 0.554, 17.242], [0.477, 2.416, 22.789], [10.046, 4.297, 12.873], [3.168, 4.848, 16.91], [1.106, 3.627, 15.842], [6.74, 2.152, 18.545], [2.668, 0.772, 18.507], [4.228, 6.019, 13.774], [3.743, 2.746, 15.765], [2.628, 7.686, 18.758], [5.41, 7.665, 20.954], [4.292, 5.915, 21.258], [2.886, 7.654, 20.773], [8.168, 2.422, 22.717], [8.007, 7.801, 18.598], [6.799, 9.632, 18.185], [10.415, 9.177, 14.864], [1.629, 7.664, 22.358], [1.627, 4.164, 22.365], [8.136, 4.168, 20.76], [9.056, 7.748, 16.964], [5.246, 2.397, 17.078], [8.136, 0.673, 20.76], [6.877, 0.669, 22.342], [8.528, 5.898, 19.052], [10.453, 2.344, 17.124], [8.168, 9.419, 22.71], [2.437, 4.361, 18.795], [1.355, 0.791, 16.991], [8.025, 0.655, 18.691], [2.884, 4.156, 20.781], [0.478, 9.416, 22.786], [4.293, 9.415, 21.251], [9.16, 0.723, 17.074], [1.629, 0.664, 22.36], [1.436, 6.054, 18.808], [0.164, 7.669, 20.964], [7.944, 3.983, 18.602], [5.729, 9.418, 22.772], [8.168, 5.922, 22.712], [9.256, 9.402, 19.132], [8.139, 7.666, 20.757], [3.743, 7.673, 17.04], [1.571, 9.324, 18.578], [5.407, 0.668, 20.957], [7.994, 1.932, 14.362], [4.952, 5.928, 17.196], [3.934, 2.529, 18.955], [7.975, 6.385, 15.534], [5.27, 9.304, 15.105], [6.414, 7.287, 17.378], [9.922, 4.24, 14.648], [10.492, 9.476, 17.041], [9.289, 2.381, 19.128], [2.819, 4.775, 14.259], [8.247, 7.755, 13.934], [6.513, 1.978, 15.66], [1.629, 0.353, 11.548], [9.157, 9.177, 13.79]]}, "structure_after_r2SCAN": {"cell_angstrom": [10.5, 10.5, 28.0], "elements": "O O O O O Si Si O Si Si Si O Si Si O O O Si O Si Si O O Si Si Si O O O O O Si O O O O O O O O Si O O O Si O O O O O O O O Si O O O Si Si O Si Si Si O Si O Si O O O O O Hf O O O Hf O Hf O O O O O O O Hf O O O Hf Hf O O O O Hf O O O O O O Hf Hf O Hf O Hf O O Hf O O Hf Hf O O Hf O Hf O Hf O Hf O Hf O O Hf O Hf O O Hf O O O O O O O Hf Hf O Y O O V Y O O O O O V", "tags": "101011000000111100101101001100010011001110100001010111001011010010110110211222221212112212212221212111111112222111222112211211122212121221211211111111111111", "positions_angstrom": [[9.819, 9.406, 12.146], [6.463, 9.793, 5.211], [7.368, 4.702, 12.143], [7.145, 3.904, 5.592], [4.907, 5.516, 12.039], [9.481, 0.675, 9.015], [5.062, 9.721, 6.049], [4.737, 3.018, 6.135], [2.286, 0.317, 6.129], [1.471, 7.931, 7.398], [6.609, 5.971, 8.484], [3.157, 4.156, 7.865], [2.514, 3.82, 15.496], [8.714, 3.821, 11.879], [1.533, 8.128, 8.966], [9.648, 2.198, 14.973], [5.326, 6.929, 8.11], [5.747, 4.28, 6.327], [9.989, 5.699, 15.142], [3.699, 2.698, 7.325], [0.584, 9.608, 11.157], [5.528, 3.593, 10.429], [3.79, 0.089, 5.493], [6.104, 4.915, 11.172], [8.681, 3.822, 6.16], [6.807, 9.943, 8.479], [10.304, 10.001, 9.767], [3.934, 7.546, 10.356], [4.597, 8.189, 5.94], [6.177, 4.528, 7.878], [0.676, 4.201, 8.504], [4.249, 2.658, 10.087], [8.748, 3.639, 7.78], [8.982, 10.395, 5.272], [3.454, 7.798, 13.71], [6.672, 5.954, 10.069], [1.889, 9.407, 6.841], [8.011, 6.479, 7.764], [9.952, 2.078, 9.644], [7.833, 0.562, 9.096], [2.156, 4.446, 9.122], [4.516, 2.015, 8.544], [8.242, 2.335, 12.317], [9.978, 0.842, 7.488], [9.97, 1.032, 5.872], [5.452, 10.163, 7.588], [8.366, 7.775, 5.449], [2.766, 3.363, 10.15], [2.732, 6.909, 7.146], [5.377, 5.819, 15.12], [0.962, 0.732, 5.265], [1.467, 8.216, 11.329], [3.64, 10.401, 13.201], [2.318, 7.421, 10.181], [9.45, 2.54, 5.513], [2.49, 1.681, 7.002], [5.417, 8.739, 12.284], [7.912, 9.303, 5.79], [4.947, 8.791, 10.709], [6.242, 9.065, 9.755], [9.066, 6.73, 6.504], [4.472, 9.066, 13.623], [4.341, 6.862, 6.8], [4.889, 5.607, 5.895], [3.232, 0.389, 11.71], [9.337, 5.275, 5.822], [9.763, 3.57, 9.048], [4.048, 1.749, 11.414], [0.046, 7.358, 6.834], [2.119, 5.829, 9.956], [9.16, 4.281, 10.373], [7.828, 9.237, 7.424], [9.33, 9.31, 21.152], [3.927, 5.782, 19.026], [8.058, 4.122, 14.602], [-0.057, 0.561, 20.872], [6.662, 7.56, 22.243], [5.51, 2.31, 22.682], [4.071, 2.309, 21.162], [2.702, 9.302, 22.624], [3.9, 9.199, 19.013], [0.258, 5.811, 22.688], [8.019, 10.368, 14.069], [5.511, 5.814, 22.682], [8.992, 3.864, 16.998], [1.214, 2.581, 18.512], [6.662, 4.061, 22.248], [2.701, 5.805, 22.636], [5.996, 4.259, 17.43], [-0.056, 4.059, 20.875], [9.327, 2.311, 21.155], [4.953, 9.105, 17.079], [2.665, 0.559, 20.677], [5.19, 4.059, 20.866], [2.702, 2.301, 22.641], [3.867, 9.981, 10.529], [9.329, 5.811, 21.151], [4.125, 0.448, 17.149], [0.258, 2.308, 22.692], [9.983, 4.223, 12.869], [3.016, 4.744, 16.8], [0.951, 3.534, 15.775], [6.558, 2.031, 18.412], [2.5, 0.662, 18.404], [4.057, 5.963, 13.691], [3.578, 2.642, 15.636], [2.446, 7.563, 18.656], [5.192, 7.557, 20.857], [4.073, 5.807, 21.162], [2.668, 7.547, 20.676], [7.949, 2.314, 22.62], [7.84, 7.688, 18.495], [6.62, 9.518, 18.129], [10.321, 9.033, 14.771], [1.41, 7.556, 22.261], [1.409, 4.056, 22.268], [7.918, 4.06, 20.663], [8.853, 7.657, 16.847], [5.096, 2.28, 16.934], [7.918, 0.565, 20.663], [6.659, 0.561, 22.245], [8.376, 5.784, 18.953], [10.278, 2.234, 17.038], [7.949, 9.311, 22.613], [2.277, 4.234, 18.686], [1.185, 0.692, 16.897], [7.846, 0.547, 18.596], [2.666, 4.048, 20.684], [0.259, 9.308, 22.689], [4.075, 9.307, 21.154], [8.984, 0.616, 16.972], [1.411, 0.557, 22.263], [1.275, 5.93, 18.704], [-0.054, 7.561, 20.867], [7.77, 3.878, 18.488], [5.51, 9.31, 22.675], [7.95, 5.814, 22.615], [9.076, 9.299, 19.027], [7.92, 7.558, 20.66], [3.594, 7.558, 16.958], [1.392, 9.2, 18.457], [5.188, 0.561, 20.86], [7.874, 1.841, 14.24], [4.79, 5.819, 17.108], [3.743, 2.425, 18.851], [7.802, 6.293, 15.406], [5.2, 9.2, 15.064], [6.246, 7.172, 17.306], [9.786, 4.153, 14.628], [10.314, 9.372, 16.937], [9.093, 2.274, 19.027], [2.652, 4.704, 14.162], [8.165, 7.638, 13.793], [6.375, 1.89, 15.53], [1.613, 0.328, 11.535], [9.072, 9.068, 13.685]]}, "run_times": ["melt and quench of 2 cells with the learned potential PET-MAD, 64 runs (156 atoms): 1,928 to 7,287 s each on 4 vCPUs (AMD EPYC, Intel Xeon).", "r²SCAN relaxation, 128 runs (156 atoms): 80 to 894 s each on 16 vCPUs (AMD EPYC, Intel Xeon).", "HSE06 single point, 4 runs (156 atoms): 507 to 569 s each on 16 vCPUs (AMD EPYC)."]}